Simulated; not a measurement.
{"formula": "NaLaCr2O8", "space_group": "I-4m2", "property": "orbital make-up of the electronic states", "method": {"name": "r²SCAN, with Löwdin's projections of the states", "program": "our DFT code", "known_error": "In our tests on 61 crystals, our DFT code and VASP agreed within 0.05 eV on a centre and 1 point on a share nine times in ten, but another choice of orbitals often changes a share by 10 to 60% of itself, and typically moves a centre by 0.1 eV, or by 0.3 for an early metal's d and 0.7 for a metal's p."}, "notes": ["Our DFT code projects the states on free atoms' orbitals, made orthogonal by Löwdin's method, and our own script averages over energy, so counts and shares are approximate.", "A shell's centre is the mean energy of the middle 80% of its filled states, over all its element's atoms, and its marks are the means around their 10% and 90% points. Its count includes its share of the bonds, so a formally empty shell has one too.", "What a shell has below the lowest energy that is counted, as in the 2s bands of N, O and F, is left out, so its count can be short.", "Energies are from the valence-band top, and states are counted down to −12 eV. A shell may have gaps between its marks, so its centre is a mean and needn't be a level. Weight in a distant band can pull a mark far out, and the centre too.", "The shares of the highest filled and the lowest empty state are means over any states that are degenerate with them. Those within 0.3 eV can differ, since a flatter band nearby can outweigh that state.", "The rest of the states lies in shells that aren't named, such as most elements' outer s, or in no orbital, as between the atoms. Most metals' empty p shells aren't projected on, so their neighbours' counts and shares take in part of that weight.", "The d shell of La is wide enough to take in part of the neighbours' states, so its weight in the filled states can be too high.", "The f shell of La is empty in the free atom, so its count is mixed in from other states, and its weight in the filled states depends much on the projection.", "The remaining notes are on the crystal's structure and ground state.", "In a chromate or an alkali metal's vanadate, the gap in r²SCAN can be too wide, as four were by 15 to 23% in our tests."], "values": {"filled_shells": {"La 5d": {"electrons_per_atom": 1.0, "centre_eV": -2.61, "lower_mark_eV": -4.1, "upper_mark_eV": -0.8}, "La 4f": {"electrons_per_atom": 0.2, "centre_eV": -1.58, "lower_mark_eV": -3.5, "upper_mark_eV": -0.3}, "Cr 3d": {"electrons_per_atom": 3.9, "centre_eV": -3.5, "lower_mark_eV": -4.0, "upper_mark_eV": -2.8}, "O 2p": {"electrons_per_atom": 4.7, "centre_eV": -1.89, "lower_mark_eV": -3.8, "upper_mark_eV": -0.3}}, "shares_within_0.3_eV_of_the_valence_band_top_percent": {"O 2p": 98, "the rest": 1}, "shares_within_0.3_eV_of_the_conduction_band_bottom_percent": {"Cr 3d": 52, "O 2p": 30, "La 5d": 13, "La 4f": 1, "the rest": 5}, "shares_of_the_highest_filled_state_percent": {"O 2p": 99}, "shares_of_the_lowest_empty_state_percent": {"Cr 3d": 52, "O 2p": 25, "La 5d": 18, "the rest": 5}}, "structure": {"cell": {"a": 7.375, "c": 6.416}, "sites": [["Na", "2a", 0, 0, 0], ["La", "2c", 0, 0.5, 0.25], ["Cr", "2b", 0, 0, 0.5], ["Cr", "2d", 0, 0.5, 0.75], ["O", "8i", 0.1785, 0, 0.6519], ["O", "8i", 0.3253, 0, 0.0914]], "relaxed_in": "r²SCAN", "starting_structure": "a calculated one from the Alexandria database"}, "ground_state": {"method": "r²SCAN", "program": "our DFT code", "energy_above_hull_meV_per_atom": 0, "magnetic_order": "none"}, "run_times": {"this_property": ["Our DFT code, r²SCAN single point with density of states (12 atoms, 5×5×5 k-mesh, 12×12×12 k-mesh for the density of states): 14 s on 16 vCPUs (AMD EPYC)."]}}